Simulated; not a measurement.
{"formula": "KYbW2O8", "space_group": "C2/c", "property": "a calculation that gave no result", "of": "relaxed structure and ground state", "method": {"name": "HSE06", "program": "dft", "in_general": "The crystal is relaxed with density functional theory in a plane-wave PAW code, using HSE06, a hybrid functional with a quarter of exact exchange at short range, with spin. DFT starts from a learned potential's guess (PET-MAD or PET-OMat) where that lies near the starting structure, and from the starting structure too where the guess goes far. A few collinear magnetic orders are tried wherever a moment survives, and the relaxation keeps the starting symmetry unless such an order lowers it. All this is at 0 K, for perfectly ordered crystals, without zero-point energy, spin–orbit coupling, a Hubbard U or long-range dispersion forces. Here r²SCAN relaxes each crystal first and searches its magnetic orders. HSE06 then relaxes it again on a coarser k-mesh, and its energy is corrected to the usual mesh by the change that r²SCAN shows between the two. That leaves an error of about 2 meV per atom in an insulator, and up to 20 in a metal. Where both functionals give a crystal no moments and a gap of over 0.15 eV, and r²SCAN shows that the coarser mesh displaces its structure, that is corrected in the same way."}, "notes": ["Its times may leave out other runs that it had begun."], "structure": {"relaxed_in": null, "starting_structure": "a calculated one from the Materials Project", "before_relaxation": {"space_group": "C2/c", "cell": {"a": 11.215, "b": 10.847, "c": 7.488, "beta": 131.01}, "sites": [["K", "4e", 0, 0.2136, 0.25], ["Yb", "4e", 0, 0.7749, 0.25], ["W", "8f", 0.1947, 0.4967, 0.7015], ["O", "8f", 0.01, 0.3902, 0.961], ["O", "8f", 0.1493, 0.1068, 0.7021], ["O", "8f", 0.1848, 0.4412, 0.4371], ["O", "8f", 0.1944, 0.1422, 0.1247]]}}, "notes_on_the_results": {"notes": ["The electrons did not reach self-consistency."]}, "run_times": {"this_calculation": ["The learned potential PET-MAD, first guess at the structure, which DFT may not use (24 atoms): 14 s on 4 vCPUs (AMD EPYC).", "r²SCAN single point, 3 runs (24 atoms): from 15 s (45 k-points, light settings) to 6.7 min (3×3×3 k-mesh, spin-polarised) on 4 vCPUs (AMD EPYC), summing to 9.2 min.", "r²SCAN single point, 16 runs (spin-polarised): from 29 s (24 atoms, 48 k-points, light settings) to 9.2 min (48 atoms, 24 k-points, light settings) on 16 vCPUs, summing to 45 min.", "r²SCAN single point, 3 runs (48 atoms, spin-polarised): from 16 min to 23 min (both of those: 75 k-points) on 32 vCPUs, summing to 61 min.", "r²SCAN relaxation, 5 runs (24 atoms, spin-polarised): from 58 s (3×3×3 k-mesh, 2 steps) to 8.1 min (128 k-points, 6 steps) on 16 vCPUs, summing to 21 min.", "r²SCAN relaxation (48 atoms, 18 k-points, spin-polarised, 2 steps): 9.7 min on 32 vCPUs (Intel Xeon).", "r²SCAN relaxation, with its SCF unconverged (48 atoms, 18 k-points, spin-polarised): 5.0 min on 16 vCPUs (Intel Xeon).", "r²SCAN single point, with its SCF unconverged (48 atoms, 64 k-points, spin-polarised): 10 min on 16 vCPUs (Intel Xeon).", "HSE06 single point, with its SCF unconverged, 2 runs (48 atoms, 4 k-points, spin-polarised): 3.6 to 7.0 min each on 16 vCPUs.", "HSE06 single point (24 atoms, 2×2×2 k-mesh, spin-polarised): 3.6 min on 16 vCPUs (AMD EPYC).", "Together these used 64 vCPU-hours."]}}